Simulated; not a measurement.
{"formula": "LiFe(AsO4)(CO3)", "space_group": "P1", "property": "refractive index and optical absorption", "method": {"name": "r²SCAN+U by independent particles, moved to HSE06's gap, without excitons, local fields, phonons or spin–orbit coupling", "program": "dft", "known_error": "We have no test on magnets, and in our tests on 54 other crystals with direct gaps over 1.2 eV, it missed the refractive index measured below the gap by 3% on average."}, "notes": ["HSE06 can hold up moments and open a false gap in a compound that is really a metal, as many with one d electron or a mixed valence are.", "The onsets share the error of HSE06's gap. In our tests on 44 magnetic insulators of 3d metals, HSE06 missed the measured gap, mostly an edge of absorption, by 0.7 eV on average, and was usually too wide.", "The remaining notes are on the crystal's structure and ground state.", "In our tests on oxides, the gap in r²SCAN with a U missed measured ones by 0.5 eV on average, and was about as often too wide as too narrow.", "r²SCAN+U can choose the wrong magnetic order, or give one to a crystal that really has none."], "caution": "Some of these results are doubtful; see the notes after them.", "structure": {"cell": {"a": 5.114, "b": 6.465, "c": 8.585, "alpha": 95.74, "beta": 94.38, "gamma": 94.13}, "sites": [["Li", "1a", 0, 0, 0], ["Li", "1a", 0.3749, 0.5686, 0.4681], ["Fe", "1a", 0.4495, 0.7658, 0.8719], ["Fe", "1a", 0.8224, 0.2491, 0.5522], ["C", "1a", 0.3972, 0.7657, 0.1583], ["C", "1a", 0.9303, 0.265, 0.283], ["As", "1a", 0.3492, 0.2568, 0.7874], ["As", "1a", 0.9137, 0.7704, 0.6377], ["O", "1a", 0.0295, 0.304, 0.7414], ["O", "1a", 0.0989, 0.3295, 0.4018], ["O", "1a", 0.1972, 0.7458, 0.0552], ["O", "1a", 0.231, 0.7086, 0.6739], ["O", "1a", 0.3352, 0.0592, 0.9012], ["O", "1a", 0.3782, 0.7428, 0.2984], ["O", "1a", 0.4889, 0.1804, 0.6213], ["O", "1a", 0.5039, 0.4732, 0.8843], ["O", "1a", 0.6169, 0.8086, 0.1012], ["O", "1a", 0.6976, 0.2196, 0.3267], ["O", "1a", 0.7301, 0.5562, 0.5552], ["O", "1a", 0.7914, 0.852, 0.8114], ["O", "1a", 0.9125, 0.957, 0.5177], ["O", "1a", 0.9828, 0.2435, 0.1451]], "relaxed_in": "r²SCAN+U (U = 2.5 eV on Fe)", "starting_structure": "a calculated one from the Alexandria database"}, "values": {"refractive_index_at_long_wavelengths": 2.0, "electronic_permittivity": 4.05, "refractive_index_at_589_nm": 2.52, "refractive_index_at_589_nm_by_polarisation": {"at 18° from b": 1.83, "at 28° from a": 2.1, "at 13° from c": 3.62}, "birefringence_at_long_wavelengths": 0.579, "birefringence_at_589_nm": 1.799, "abbe_number": null, "onset_of_direct_absorption_at_1_per_μm_eV": 1.47, "onset_above_band_gap_eV": 0.04, "onset_of_direct_absorption_at_10_per_μm_eV": 2.16, "direct_absorption_at_589_nm_per_μm": 3.1, "efficiency_of_an_ideal_solar_cell_0.5_μm_thick_by_direct_absorption_percent": 28.7}, "ground_state": {"method": "r²SCAN+U", "program": "dft", "energy_above_hull_meV_per_atom": 106, "magnetic_order": "antiferromagnetic"}, "notes_on_the_results": {"notes": ["Every transition is moved up by 0.99 eV, which makes the least direct gap 1.47 eV, as in HSE06. The band gap in HSE06 is 1.43 eV, and without phonons nothing is absorbed between the two.", "The transition across r²SCAN+U's least direct gap is forbidden or nearly so: its Kane energy 2|p|²/m is under 0.01 eV. No transition at that point up to 3.0 eV higher has a mean Kane energy of 1 eV.", "Up to 8 eV, the mean ε₂, smoothed by 0.1 eV, has 5 peaks, of which the lowest in energy and the most prominent are 4.4 at 2.3 eV, 1.6 at 3.8 eV, 2.0 at 4.8 eV and 2.4 at 5.5 eV.", "Light of 589 nm lies above the direct gap, so the index there is the real part of a complex one, which we haven't tested and which can change fast with the wavelength. The mean index doesn't rise from 656 nm to 486, where it is 2.39 and 1.81, so it has no Abbe number.", "The mean indices, the absorption, its onsets and the efficiency are from n and k averaged over the three principal polarisations, whose permittivities are the eigenvalues of the complex tensor. The electronic permittivity is the mean of those eigenvalues in the static limit, and so needn't be the mean index squared. At 589 nm the three polarisations have indices of 1.83, 2.10 and 3.62, and coefficients 4πk/λ of 0.90, 1.3 and 7.1 per μm. Where the polarisations differ much, a real film or powder can be far from their mean, depending on its grains' size and orientation.", "Sunlight (AM1.5G) offers 31.7 mA/cm² above the band gap of 1.43 eV, of which a film 500 nm thick on a mirror, with no reflection at its front, absorbs 27.7. With only the radiative loss of a perfect absorber with that gap, a film's efficiency would be 28.7%. That is as uncertain as the absorption near the edge.", "The shift exceeds the gap that it corrects, so the strength of the absorption near the edge is uncertain. Where that absorption is strong, the index is uncertain too, even at long wavelengths. In a magnet one shift for all transitions is crude, and those within an ion's own shell, which colour many such crystals, are missing.", "The remaining notes are on the crystal's structure and ground state.", "The crystal's relaxation began in space group P2_1 with 22 atoms in the primitive cell, and didn't keep that symmetry."]}, "run_times": {"this_property": ["HSE06 single point with band energies (44 atoms, 16 k-points, bands at 5 k-points, spin-polarised): 2.4 min on 32 vCPUs (Intel Xeon).", "r²SCAN+U single point with independent-particle optics (44 atoms, 72 k-points, 304 bands, k·p interpolation between the k-points, spin-polarised): 3.1 min on 16 vCPUs (AMD EPYC).", "r²SCAN+U single point with independent-particle optics (44 atoms, 72 k-points, 1 k-point for the optics, 70 empty bands, spin-polarised): 6.5 min on 16 vCPUs (Intel Xeon).", "Together these used 3.8 vCPU-hours."]}}